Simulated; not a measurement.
{"reaction": "[Ge(OH)₆]²⁻ + C₂H₆O₂ ⇌ [Ge(C₂H₄O₂)(OH)₄]²⁻ + 2 H₂O", "what": "Exchange of hydroxide, oxide or water for C₂H₆O₂, to give Ge(IV) with 1 × ethylene glycol, at a net charge of −2", "ligand": {"name": "ethylene glycol", "as_a_neutral_molecule": "C₂H₆O₂", "SMILES_without_its_movable_protons,_and_with_its_donors_numbered": "[O-:1]CC[O-:2]"}, "about": "An equilibrium in water at 25 °C and infinite dilution, of the sort that decides what wet etches, cleans and polishes dissolve and keep in solution. A complex here has one central atom, and is given in its lowest form found, with whatever number of bound waters that has. Ions and ligands are crossed to fill series, so many of these species would really precipitate, polymerise or react further, or form too slowly to be seen, and none of that is considered.", "series": ["Exchange of hydroxide, oxide or water for C₂H₆O₂, to give M(IV) with 1 × ethylene glycol, at a net charge of −2", "Exchange of hydroxide, oxide or water for L, with a charge of 0, to give Ge(IV) with 1 × L, at a net charge of −2", "Exchange of hydroxide, oxide or water for C₂H₆O₂, to give Ge(IV) with n × ethylene glycol, at a net charge of −2", "Exchange of hydroxide, oxide or water for C₂H₆O₂, to give Ge(IV) with 1 × ethylene glycol, at a net charge of q"], "method": {"solvent": "There are two models of the water, both inside a continuum. The fuller one gives each solute 12 explicit outer waters, beyond any that are bound to its centre. The other has no outer waters. The continuum has no hydrogen bonds, and hydrates small or highly charged ions too weakly, so without outer waters a reaction that neutralises charge is often too favourable by many powers of ten.", "structures": "The learned potential OrbMol-v2, with a cheap continuum and corrections from DFT, searched the number of bound waters, the donors, the protons' places, the shape and the conformation. The lowest forms were then relaxed in B3LYP-D4 by PySCF, in C-PCM water with SMD's radii, with def2-SVP on H to F, def2-TZVP on heavier atoms (less the main groups' f functions), and diffuse functions on N, chalcogens and halogens. They were ranked by their free energy in ωB97M-V, the main method, less 8 kJ/mol for each bound water, which is our estimate of its gain from outer waters. The lowest was given outer waters, as were any close second and any likely form with one or two more bound waters, which may last only among outer ones. The lowest of those was then taken, by that method and the potential's vibrations, or by DFT's own where those were in doubt. It's used in every method. The model with no outer waters uses the form from which that cluster was begun, which needn't be its own lowest. Except under its clusters, a species is described below as it is with no outer waters.", "outer_waters": "The learned potential searched about 250 arrangements of the outer waters on that form, and B3LYP-D4 relaxed the whole of the likeliest cluster in which the solute keeps its protons and ligands. Its vibrations are from one-sided differences of DFT's forces, less the potential's estimate of their anharmonic error. A solute X has the chemical potential of X(H₂O)₁₂, less that of (H₂O)₁₂ at a twelfth of the liquid's concentration. One minimum so stands for the liquid's many arrangements. Bound waters may come off as it relaxes, which leaves more than 12 outer ones, and those further ones are subtracted at water's own chemical potential. The solute's conformation isn't searched again among the waters, so it may keep an inner hydrogen bond that they would really open. A free ligand, or an ion with only water's ligands, usually has the mean of two or three independent searches. Any CCSD(T) value with outer waters is ωB97M-V's, plus what CCSD(T) changes in the reaction without them, in which each proton is for this counted as H₃O⁺ less H₂O. There is none if a species has another form among the waters.", "free_energies": "All methods share the terms for nuclear motion: a rigid rotor with B3LYP-D4's unscaled harmonic vibrations, from differences of its forces, with Grimme's free-rotor entropy for modes under about 100 cm⁻¹. Small imaginary wavenumbers, which waters' nearly free turns often give, count as real. The terms include the spin's multiplicity and the symmetry number, which for a complex and its clusters is that of its donors on the nearest ideal polyhedron, halved if it's chiral and its ligand isn't. A linear complex has the whole molecule's, if that is larger. Other forms, conformers and orbital degeneracy aren't counted. Solutes are at 1 mol/L, and water is the pure liquid.", "energies": "Final energies are single points by PySCF, in the def2-TZVPD basis with density fitting, in SMD's continuum of water at 25 °C, with SMD18's radii for Br and I and at least 2 Å for each metal. Elements past Kr have def2's scalar-relativistic core potentials, and there is no other relativity, no spin–orbit coupling and no counterpoise correction. The second continuum is C-PCM, with 1.2 times the van der Waals radii (1.32 Å for H, and at least 2.4 Å for metals) and no surface tensions. The values in a vacuum are on the same structures. There most ions with two or more negative charges don't bind their last electrons, which only the basis holds in. CCSD(T) is a composite estimate of its basis limit in a vacuum, with ωB97M-V's solvation energy added: Hartree–Fock in quadruple zeta, MP2's correlation extrapolated from triple and quadruple zeta (both by PySCF), and Psi4's DLPNO-CCSD(T) less its local MP2 in triple zeta, with its normal cut-offs, but for a tight one on pairs and looser ones on triples. The bases are jun-cc-pV(n+d)Z for H, B to F and Al to Cl, cc-pwCVnZ for the d block, and aug-cc-pwCVnZ less its highest diffuse shell for the heavier p block, with core potentials from Cu on. The d block's outer cores and the heavier p block's d shells are correlated, and other cores are frozen. On 14 small reactions of ours, the local approximation was 0.014 eV (0.6% of their mean size) from canonical CCSD(T) on average, and at most 0.04 eV (3%), and bound every complex a little too weakly.", "water": "With outer waters, a water molecule's chemical potential is the step from (H₂O)₁₂ to (H₂O)₁₃, by the means of about 16 searches of each. Without them, it's that of one molecule in the continuum, at 55.34 mol/L.", "properties": "Charges, spins and Wiberg's bond orders are of ωB97M-V's orbitals in SMD, in intrinsic atomic orbitals that are built on the free atoms' Hartree–Fock orbitals. The frontier levels are that calculation's too, where the lowest empty one is often a diffuse state, and the dipole is about the centre of mass.", "tests": "Of 464 species that were searched again with twice the starts, 13 came out over 14 kJ/mol lower with outer waters, which is 2.5 powers of ten in a constant, and 13 as much higher. The largest fall was 25 kJ/mol. Of 925 searches of outer waters on ions that had several, 1 ended over 25 kJ/mol above their middle one, or the lower of two. Such a stray is left out, but wouldn't be noticed in a complex with a ligand, which nearly always has only one. In 189 reactions with no outer waters, ωB97M-V/def2-QZVPPD was 2.9 kJ/mol from the main method on average (4.2% of their free energies' mean size). In 189 reactions with no outer waters, ωB97M-V by Psi4 was 0.9 kJ/mol from the main method on average (1.3% of their free energies' mean size).", "runs": "The runs below include those on rival forms, whose warnings needn't apply to the forms that are used."}, "results": [{"model": "with 12 outer waters", "equation": "[Ge(OH)₆]²⁻ + C₂H₆O₂ ⇌ [Ge(C₂H₄O₂)(OH)₄]²⁻ + 2 H₂O", "known_error": "We found too few measured constants of this sort to check it. As a rough guide, this is the check of our binding constants. Against 553 binding constants that were measured, or follow from measured constants, ωB97M-V's values with 12 outer waters were 2.5 powers of ten off on average (50% of their mean size), with a mean error of +1.8.", "scatter": "Independent searches of one solute's outer waters scatter by about 6 kJ/mol, which here is a standard deviation of about 1.3 in the value.", "log₁₀ K of exchange": {"ωB97M-V": 3.8, "PBE0-D3(BJ)": 4.5, "r²SCAN-D4": 3.3, "CCSD(T)": 4.6}, "agreement": "The 4 methods agree in sign, and span 1.3, or 34% of ωB97M-V's value. They share the structures and the model of the water, whose errors aren't in that spread."}, {"model": "with no outer waters", "equation": "[Ge(OH)₆]²⁻ + C₂H₆O₂ ⇌ [Ge(C₂H₄O₂)(OH)₄]²⁻ + 2 H₂O", "known_error": "We found too few measured constants of this sort to check it. As a rough guide, this is the check of our binding constants. Against 553 binding constants that were measured, or follow from measured constants, ωB97M-V's values with no outer waters were 9.3 powers of ten off on average (185% of their mean size), with a mean error of +9.3.", "log₁₀ K of exchange": {"ωB97M-V": 3.7, "PBE0-D3(BJ)": 3.7, "r²SCAN-D4": 3.8, "LC-ωPBE-D3(BJ)": 4.1, "CCSD(T)": 4.5}, "agreement": "The 5 methods agree in sign, and span 0.8, or 22% of ωB97M-V's value. They share the structures and the model of the water, whose errors aren't in that spread.", "in_another_continuum": {"ωB97M-V in C-PCM": 3.8}}], "free_energy's_parts_kJ_per_mol": {"ωB97M-V energy in a vacuum": -10.7, "ωB97M-V SMD solvation": 6.8, "B3LYP-D4 nuclear motion, with spin and symmetry": -17.3, "total with no outer waters": -21.2, "ωB97M-V change to the model with outer waters": -0.2, "total with 12 outer waters": -21.4}, "species": [{"species": "[Ge(OH)₆]²⁻", "spin": "singlet", "coordination_number": 6, "shape": "octahedral", "bonds_to_the_centre": [{"donor": "OH", "B3LYP-D4_lengths_Å": [1.923, 1.923, 1.924, 1.924, 1.924, 1.924], "ωB97M-V_bond_orders": [0.54, 0.54, 0.54, 0.54, 0.54, 0.54]}], "ωB97M-V_charges_e": {"Ge": 1.64, "OH, on average": -0.61}, "most_positive_proton": {"on": "O", "ωB97M-V_charge_e": 0.369, "B3LYP-D4_bond_length_Å": 0.968}, "ωB97M-V_levels_eV": {"highest filled": -9.726, "lowest empty": 0.835}, "ωB97M-V_dipole_D": 0.03, "ωB97M-V_SMD_solvation_energy_kJ_per_mol": -951.3, "CCSD_T1_diagnostic": 0.0153, "B3LYP-D4_zero_point_energy_kJ_per_mol": 206.8, "B3LYP-D4_symmetric_stretch_of_the_bonds_to_the_centre_cm⁻¹": 544, "symmetry_number": 24, "searched": {"relaxations by the learned potential": 264, "constitutions ranked by DFT": 7, "forms that DFT began to relax": 6}, "its_clusters_with_outer_waters": [{"hydrogen_bonds_given_to_the_outer_waters": 4, "hydrogen_bonds_taken_from_them": 10, "ωB97M-V_charge_on_them_e": -0.78, "B3LYP-D4_bonds_to_the_centre_Å": {"OH": [1.905, 1.908, 1.915, 1.922, 1.926, 1.935]}, "ωB97M-V_chemical_potential_less_that_with_no_outer_waters_kJ_per_mol": -42.0}, {"hydrogen_bonds_given_to_the_outer_waters": 4, "hydrogen_bonds_taken_from_them": 10, "ωB97M-V_charge_on_them_e": -0.8, "B3LYP-D4_bonds_to_the_centre_Å": {"OH": [1.906, 1.907, 1.912, 1.922, 1.925, 1.933]}, "ωB97M-V_chemical_potential_less_that_with_no_outer_waters_kJ_per_mol": -44.6}, {"hydrogen_bonds_given_to_the_outer_waters": 2, "hydrogen_bonds_taken_from_them": 10, "ωB97M-V_charge_on_them_e": -0.8, "B3LYP-D4_bonds_to_the_centre_Å": {"OH": [1.903, 1.911, 1.911, 1.919, 1.929, 1.93]}, "ωB97M-V_chemical_potential_less_that_with_no_outer_waters_kJ_per_mol": -47.6}]}, {"species": "C₂H₆O₂", "spin": "singlet", "the_ligands'_movable_protons_are_on": {"alcohol O": 2}, "most_positive_proton": {"on": "O", "ωB97M-V_charge_e": 0.4, "B3LYP-D4_bond_length_Å": 0.97}, "ωB97M-V_most_negative_donor's_charge_e": -0.66, "ωB97M-V_levels_eV": {"highest filled": -10.149, "lowest empty": 1.141}, "ωB97M-V_dipole_D": 3.26, "ωB97M-V_SMD_solvation_energy_kJ_per_mol": -40.4, "CCSD_T1_diagnostic": 0.0103, "B3LYP-D4_zero_point_energy_kJ_per_mol": 222.2, "symmetry_number": 1, "searched": {"relaxations by the learned potential": 132, "constitutions ranked by DFT": 1, "forms that DFT began to relax": 4}, "its_clusters_with_outer_waters": [{"hydrogen_bonds_given_to_the_outer_waters": 2, "hydrogen_bonds_taken_from_them": 3, "ωB97M-V_charge_on_them_e": -0.06, "ωB97M-V_chemical_potential_less_that_with_no_outer_waters_kJ_per_mol": 10.6}, {"hydrogen_bonds_given_to_the_outer_waters": 2, "hydrogen_bonds_taken_from_them": 3, "ωB97M-V_charge_on_them_e": -0.03, "ωB97M-V_chemical_potential_less_that_with_no_outer_waters_kJ_per_mol": 19.2}, {"hydrogen_bonds_given_to_the_outer_waters": 2, "hydrogen_bonds_taken_from_them": 3, "ωB97M-V_charge_on_them_e": -0.04, "ωB97M-V_chemical_potential_less_that_with_no_outer_waters_kJ_per_mol": 11.1}]}, {"species": "[Ge(C₂H₄O₂)(OH)₄]²⁻", "spin": "singlet", "coordination_number": 6, "shape": "octahedral", "opposite_each_other": ["OH and OH", "OH and alcohol O of C₂H₄O₂", "OH and alcohol O of C₂H₄O₂"], "bonds_to_the_centre": [{"donor": "alcohol O of C₂H₄O₂", "B3LYP-D4_lengths_Å": [1.932, 1.944], "ωB97M-V_bond_orders": [0.52, 0.51]}, {"donor": "OH", "B3LYP-D4_lengths_Å": [1.904, 1.915, 1.924, 1.926], "ωB97M-V_bond_orders": [0.56, 0.55, 0.54, 0.54]}], "ωB97M-V_charges_e": {"Ge": 1.61, "C₂H₄O₂": -1.21, "OH, on average": -0.6}, "most_positive_proton": {"on": "O", "ωB97M-V_charge_e": 0.372, "B3LYP-D4_bond_length_Å": 0.967}, "ωB97M-V_levels_eV": {"highest filled": -8.872, "lowest empty": 0.976}, "ωB97M-V_dipole_D": 4.91, "ωB97M-V_SMD_solvation_energy_kJ_per_mol": -923.3, "CCSD_T1_diagnostic": 0.0147, "B3LYP-D4_zero_point_energy_kJ_per_mol": 304.7, "symmetry_number": 2, "searched": {"relaxations by the learned potential": 176, "constitutions ranked by DFT": 13, "forms that DFT began to relax": 9}, "other_forms": [{"form": "[Ge(C₂H₅O₂)(OH)₅]²⁻", "spin": "singlet", "shape": "octahedral", "donors": {"alcohol O of C₂H₅O₂": 1, "OH": 5}, "the_ligands'_movable_protons_are_on": {"alcohol O": 1}, "free_energy_above_it_with_no_outer_waters_kJ_per_mol": {"ωB97M-V": 25.6, "PBE0-D3(BJ)": 24.0, "r²SCAN-D4": 21.8, "LC-ωPBE-D3(BJ)": 28.3}}], "B3LYP-D4_harmonic_wavenumbers_cm⁻¹": "102 152 167 179 193 225 241 266 270 280 287 296 310 319 345 374 421 484 489 528 555 615 815 827 849 866 906 911 1085 1096 1134 1249 1256 1360 1386 1466 1469 2931 2937 3017 3020 3809 3812 3817 3819", "B3LYP-D4_atoms_Å": "Ge 0.000 0.000 0.000; O -1.561 0.201 -1.121; C -2.636 0.768 -0.410; C -2.564 0.288 1.043; O -1.223 0.356 1.468; H -3.601 0.476 -0.866; H -2.582 1.878 -0.431; H -3.210 0.914 1.688; H -2.944 -0.754 1.104; O 0.450 1.868 -0.094; O 1.102 -0.194 -1.540; O 1.408 -0.306 1.260; O -0.334 -1.896 0.048; H 0.353 -2.296 0.601; H 1.142 -1.140 -1.738; H 1.910 0.518 1.329; H -0.066 2.306 0.597", "its_clusters_with_outer_waters": [{"hydrogen_bonds_given_to_the_outer_waters": 2, "hydrogen_bonds_taken_from_them": 10, "ωB97M-V_charge_on_them_e": -0.83, "B3LYP-D4_bonds_to_the_centre_Å": {"alcohol O of C₂H₄O₂": [1.908, 1.944], "OH": [1.895, 1.909, 1.925, 1.929]}, "ωB97M-V_chemical_potential_less_that_with_no_outer_waters_kJ_per_mol": -49.4}], "the_first_cluster's_B3LYP-D4_atoms_Å": "Ge 0.000 0.000 0.000; O -1.115 -0.085 -1.545; C -2.455 0.251 -1.251; C -2.783 -0.290 0.141; O -1.673 -0.027 0.990; H -3.130 -0.188 -2.005; H -2.592 1.350 -1.269; H -3.687 0.194 0.546; H -2.965 -1.378 0.091; O -0.005 1.925 -0.030; O 1.586 0.115 -1.057; O 0.910 -0.008 1.662; O 0.096 -1.926 -0.061; H 0.675 -2.234 0.651; H 1.841 -0.786 -1.305; H 1.789 0.391 1.546; H -0.658 2.248 0.614; O -3.231 -3.706 2.165; H -3.057 -4.473 2.732; H -2.713 -2.960 2.575; O -1.824 -3.871 -0.278; H -1.166 -3.137 -0.195; H -2.331 -3.841 0.562; O -0.266 -5.276 -3.127; H 0.270 -5.623 -3.855; H 0.154 -4.407 -2.900; O -0.174 3.210 -2.424; H 0.477 2.675 -2.924; H -0.184 2.762 -1.540; O 0.918 -2.064 3.334; H 1.326 -1.773 4.163; H 0.985 -1.277 2.716; O -1.839 -1.607 3.149; H -1.767 -1.007 2.356; H -0.905 -1.856 3.333; O 2.073 3.497 0.557; H 1.298 2.911 0.320; H 2.219 4.045 -0.228; O 1.663 1.317 -3.441; H 1.685 0.899 -2.532; H 2.586 1.500 -3.671; O 3.571 1.130 0.528; H 3.212 2.042 0.598; H 2.944 0.712 -0.113; O -2.022 2.310 2.209; H -1.452 2.319 2.992; H -1.923 1.391 1.833; O 0.889 -2.887 -2.482; H 0.603 -2.583 -1.580; H 0.548 -2.185 -3.083; O -0.218 -0.765 -3.936; H 0.498 -0.108 -4.040; H -0.628 -0.498 -3.064"}], "run_times": ["a search by a learned potential (OrbMol-v2, with a cheap continuum), with single points by B3LYP-D4 in C-PCM water in PySCF, 3 runs (3 to 13 atoms): 18 to 113 s each on 8 vCPUs (AMD EPYC).", "relaxation of the likeliest forms by B3LYP-D4 in C-PCM water, in PySCF, 2 runs (13 to 20 atoms): 127 to 348 s each on 8 vCPUs (Intel Xeon).", "a search by a learned potential (OrbMol-v2, with a cheap continuum), with single points and forces by B3LYP-D4 in C-PCM water in PySCF, 2 runs (13 to 20 atoms): 103 to 296 s each on 8 vCPUs (Intel Xeon).", "relaxation of the likeliest forms by B3LYP-D4 in C-PCM water, in PySCF, 2 runs (3 to 10 atoms): 17 to 72 s each on 4 vCPUs (AMD EPYC).", "vibrations by B3LYP-D4 in C-PCM water, in PySCF, 2 runs (3 to 10 atoms): 5 to 59 s each on 4 vCPUs (AMD EPYC).", "def2-TZVPD single points in PySCF, in four functionals in SMD water, and in ωB97M-V also in C-PCM and a vacuum, 12 runs (3 to 20 atoms): 11 to 464 s each on 4 vCPUs (AMD EPYC, Intel Xeon).", "vibrations by B3LYP-D4 in C-PCM water, in PySCF, 3 runs (13 to 20 atoms): 119 to 365 s each on 16 vCPUs (Intel Xeon).", "a search of outer waters by a learned potential (OrbMol-v2, with a cheap continuum), 7 runs (46 to 53 atoms): 451 to 940 s each on 32 vCPUs (AMD EPYC, Intel Xeon).", "relaxation with outer waters by B3LYP-D4 in C-PCM water, in PySCF, 7 runs (46 to 53 atoms): 384 to 1,064 s each on 16 vCPUs (AMD EPYC, Intel Xeon).", "vibrations with outer waters by B3LYP-D4 in C-PCM water, in PySCF, 11 runs (46 to 53 atoms): 1,143 to 2,543 s each on 32 vCPUs (AMD EPYC, Intel Xeon).", "def2-TZVPD single points in PySCF, in three functionals in SMD water, 7 runs (46 to 53 atoms): 429 to 1,404 s each on 16 vCPUs (AMD EPYC, Intel Xeon)."]}